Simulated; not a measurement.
{"formula": "Zr4CO", "space_group": "P2/m", "property": "surface energy and work function", "of": {"face": "(0 0 1)", "termination": "half a plane of O, with Zr at 1.01 Å beneath it as cut"}, "method": {"name": "r²SCAN on a slab", "program": "dft", "known_error": "In our r²SCAN tests on four faces of Fe and Ni, work functions were 0.25 to 1.0 eV too low, and Fe's mean surface energy matched measurement; other magnets' are untested."}, "notes": ["The slab was started in the crystal's magnetic order, and no other was tried at the face.", "The surface stress is rough: in our test on one face of a metal, it went from 0.8 to 1.9 N/m with the mesh and the thickness.", "The cut leaves half of one plane on each side, and a face that ends in a whole plane can have very different values.", "The cut breaks 34.1 Zr–Zr (3.29 to 3.38 Å) and 17.0 Zr–O (2.32 to 2.33 Å) bonds per nm², for the two new faces together.", "The slab is bare and stoichiometric. A learned potential (PET-OMat) chose its cut and starting positions, from which r²SCAN relaxed it. A reconstruction may have been missed, and no other thickness was tried."], "caution": "The crystal's structure or ground state is in some doubt; see the notes after the results.", "structure": {"cell": {"a": 5.304, "b": 3.318, "c": 5.691, "beta": 90.81}, "sites": [["Zr", "2m", 0.2469, 0, 0.6775], ["Zr", "2n", 0.2464, 0.5, 0.167], ["C", "1a", 0, 0, 0], ["O", "1f", 0, 0.5, 0.5]], "relaxed_in": "r²SCAN", "starting_structure": "a calculated one from the Alexandria database", "slab": {"atoms": 24, "thickness_A": 11.4, "surface_cell": {"a": 3.32, "b": 10.61, "gamma": 90.0}}}, "values": {"surface_energy_J_per_m2": 1.53, "work_function_eV": 3.59, "tensile_surface_stress_averaged_over_directions_N_per_m": 0.5, "outer_atoms_move_out_from_slab_middle_A": {"O": -0.17}}, "ground_state": {"method": "r²SCAN", "program": "dft", "energy_above_hull_meV_per_atom": 68, "magnetic_order": "ferromagnetic", "kind_of_order_is_decided_in_this_method": false}, "notes_on_the_results": {"notes": ["Another cut of this face gives 1.56 J/m², as the mean of its two sides.", "The remaining notes are on the crystal's structure and ground state.", "The magnetic order is undecided, since the lowest states are too close to rank with confidence. DFT often gives a metal weak moments that the real one lacks, so this one's may not be real."]}, "run_times": {"this_property": ["The learned potential PET-OMat, first guess at the structure, which DFT may not use (6 atoms): 6 s on 4 vCPUs (AMD EPYC).", "The learned potential PET-OMat, screening and relaxations of candidate slabs, 3 runs (at most 96 atoms): from 24 s (1 face) to 3.9 min (13 faces) on 16 vCPUs (AMD EPYC), summing to 5.1 min.", "r²SCAN relaxation in a fixed cell, 4 runs (spin-polarised, cell with vacuum): from 27 s (12 atoms, 77 k-points, 5 steps) to 2.2 min (24 atoms, 44 k-points, 6 steps) on 16 vCPUs (AMD EPYC), summing to 4.0 min.", "r²SCAN single point, 8 runs (spin-polarised): from 25 s (6 atoms, 2,210 k-points) to 95 s (24 atoms, 102 k-points, cell with vacuum) on 16 vCPUs, summing to 7.7 min.", "Together these used 4.5 vCPU-hours.", "These runs were for 4 cuts of its faces together."]}}